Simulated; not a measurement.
{"defect": "Zn in place of Al", "place": "1.2 Å into the amorphous Al₂O₃ from interface 2, amorphous In₃GaZn₂O₈ over amorphous Al₂O₃", "stack": "amorphous Al₂O₃ on amorphous In₃GaZn₂O₈", "series": ["Zn on the Al site of amorphous Al₂O₃ in a stack of amorphous Al₂O₃ on amorphous In₃GaZn₂O₈, by its depth at interface 2, amorphous In₃GaZn₂O₈ over amorphous Al₂O₃"], "model": "The clean cell has 270 atoms and is 11.0 × 11.0 Å in the plane. It repeats 15 Å of amorphous In₃GaZn₂O₈ and 12 Å of amorphous Al₂O₃, with no vacuum. The periodic stack has 15 Å of amorphous In₃GaZn₂O₈ and 12 Å of amorphous Al₂O₃, with two abrupt interfaces and no hydrogen. Both glasses were melted and quenched together, with walls to keep their cations from mixing, on the learned potential NEP89, and then annealed on the learned potential PET-MAD, while a restraint kept the layers from polarising along the normal. This one was chosen from 8 that r²SCAN relaxed, by their energies, gaps, built-in fields and odd coordinations. It was quenched as InGaZnO₄, and In then replaced half of the Ga, evenly in depth and on the sites with more neighbours. r²SCAN aged it by keeping whichever of 882 local disturbances lowered it, and relaxed its atoms and its period at a fixed area. The glass rearranged on that replacement, with atoms moving by up to 2.1 Å, so a site may have other neighbours than in the InGaZnO₄ stack. It is one model of many possible local structures.", "method": "Plane-wave PAW DFT in our DFT code, with waves that fade out about a cutoff of 510 eV and end at 561, the one k-point (¼, ¼, ¼) and 0.01 eV of Gaussian smearing. The meta-GGA r²SCAN and the screened hybrid HSE06 each relaxed all the atoms, at a fixed lattice. The learned potential PET-MAD, which knows no charge, relaxed 50 starts near this site and proposed 19 forms. Rough neutral single points, and then the relaxed states' orbitals, suggested which charges could be stable with the Fermi level between about -0.5 and 3.9 eV on HSE06's scale below. No charge past ±4 was tried, nor past ±2 in a cell that differs from the clean one only by an O atom or an added H. r²SCAN relaxed the likeliest forms, and some that were built by rule, with the charge +1, 0 or −1. In each charge that it held, it also relaxed any new form among the lowest two that another learned potential found from those forms and 32 or more distortions. That search had two rounds, whose starts and forms are counted together, repeats included. The second had more and other distortions, and handed up to twice as many forms to r²SCAN. HSE06 relaxed the lowest of them and further starts, with the charge +1, 0 or −1. Each charge's lowest state was then solved again, in every functional, with a free spin and a search for lower electronic states. A charge counts only if it stays at the defect. Its periodic images are removed by this study's own solution of Komsa and Pasquarello's model, with a Gaussian charge and a fitted dipole between layers of calculated permittivity, lined up at the far atoms. As a check, HSE06 relaxed each state again in a cell of twice the area, without that search. A layer's band edges are calculated apart, in the same functional on a k-mesh, and lined up by the potential at its inner atoms. They are the bulk material's, and lack a thin layer's confinement, though a monolayer's are those of the lone sheet. A crystal's have r²SCAN's shift from spin–orbit coupling, which nothing else has, and a glass's lie in the tails of its bands. No energy has vibrations or temperature.", "known_errors": "Against 10 measured levels of dangling bonds at Si and SiC under SiO₂, HSE06 was 0.58 eV off on average (28% of the gap). That failed our check, as it did no better between like cases than predicting no change. On Si its +1/0 levels were on average 0.31 eV too low (28%), and its 0/−1 levels 0.13 eV too high (12%). On SiC those of a C adatom over a second-layer C, which may not be the measured centre, were 2.01 eV too high (62%). Against 46 measured levels of main-group defects in bulk crystals, placed in the middle of such stacks' channels, HSE06 gave a value for 43, and was 0.13 eV off on average (7% of the gap). That missed our marks, but beat predicting no change between like cases. Against 24 measured levels of transition metals placed likewise, HSE06 was 0.18 eV off on average (13% of the gap). That passed our check. Against 9 measured levels in insulators, which are less surely assigned, HSE06 gave a value for 7, and was 0.54 eV off on average (8% of the insulator's calculated gap), mostly too low. That missed our marks, but beat predicting no change between like cases. Against 36 measured valence offsets at insulators, HSE06 was 0.73 eV off on average (36% of their size), mostly too low. That missed our marks, but beat predicting no change between like cases. HSE06's isotropic hyperfine couplings were a median of 22% from 9 measured ones. That missed our marks, but beat predicting no change between like cases. A 4×4 k-mesh moved r²SCAN's formation energies of seven defects by up to 0.03 eV (about 1%) in a stack on Si that is 12 Å wide, and a Si vacancy's by 0.18 eV (about 5%) in one of 11 Å. The search for forms had one round unless the method says two, and it can miss a lower one, above all in a glass. After one round, a harder search put some charge over 0.1 eV lower in r²SCAN in 18 of 70 random defects, by 0.55 eV on average (19% of those formation energies) and up to 1.3. After two, a third round did so in 8 of 50 others, by 0.47 eV on average (23% of those formation energies) and up to 1.0. A state with fewer than two unpaired electrons had our DFT code's light search for lower electronic states, and its standard one lowered none of 180 such states. In 139 defects, VASP's r²SCAN levels on the same structures differed by 0.02 eV on average (0.8% of the first layer's HSE06 gap).", "notes": ["In HSE06's charge +1 the stack's own anions have bonded to each other (O93–O128), which takes two holes. A level that makes such a bond may be the stack's own, and the search reaches it beside only some defects.", "The defect may have further levels in its own layer's wider gap, since a charge whose orbital lies in the bands of amorphous In₃GaZn₂O₈ can't be kept on it here."], "conventions": "Edges, levels and orbitals count from each functional's own valence edge of amorphous In₃GaZn₂O₈, where that layer comes nearest to the defect. A formation energy has the Fermi level there, and exchanges atoms with hcp Zn and fcc Al. A solid element has its r²SCAN structure, a dense k-mesh, and no spin unless it's Cr, Mn, Fe, Co or Ni. A hybrid's energy for a metal is a doubtful zero, as the program often warned there of an unstable state, and its search lowered Co and Ni by 0.1 to 0.3 eV an atom. Atoms keep their numbers in the clean stack. The near atoms' places count from the defect's centre, with z across the layers. Each is at its periodic image nearest that, so a bond may cross the cell's edge. An IAO charge is an atom's charge in our DFT code's intrinsic atomic orbitals. A distortion includes any shift of whole layers against each other, which so small a cell can exaggerate.", "the_site_in_the_clean_stack_in_HSE06": {"atoms": [{"atom": "Al170", "bonds_angstrom": ["O 1.739", "O 1.764", "O 1.797", "O 1.832"], "bond_angles_degrees": [94.7, 97.5, 98.3, 106.5, 121.0, 141.1], "iao_charge": 1.31}]}, "band_edges_eV": {"HSE06": {"amorphous In₃GaZn₂O₈": {"valence": 0.0, "conduction": 2.26}, "amorphous Al₂O₃": {"valence": -0.45, "conduction": 4.98}}, "HISS": {"amorphous In₃GaZn₂O₈": {"valence": 0.0, "conduction": 3.19}, "amorphous Al₂O₃": {"valence": -0.55, "conduction": 5.96}}, "TASK": {"amorphous In₃GaZn₂O₈": {"valence": 0.0, "conduction": 2.07}, "amorphous Al₂O₃": {"valence": -0.58, "conduction": 5.54}}, "r²SCAN": {"amorphous In₃GaZn₂O₈": {"valence": 0.0, "conduction": 1.18}, "amorphous Al₂O₃": {"valence": -0.46, "conduction": 3.92}}}, "lowest held charges as the Fermi level rises through the gap of amorphous In₃GaZn₂O₈": {"HSE06": ["+1", "−1"], "HISS": ["+1", "−1"], "TASK": ["−1"], "r²SCAN": ["−1"]}, "charge_transition_levels": [{"charges": "+1/0", "eV": {"HSE06": 0.88, "HISS": 1.47, "TASK": -0.62}, "against amorphous In₃GaZn₂O₈": {"in the gap": ["HSE06", "HISS"], "under the valence edge": ["TASK"]}, "in_HSE06": {"both_charges_can_be_the_lowest": false, "note": "The two charges differ in their bonds, so the distortion and any relaxation energy include that rebonding, which may have a barrier.", "from the edges of amorphous In₃GaZn₂O₈, eV": {"over_valence": 0.88, "under_conduction": 1.38}, "from the edges of amorphous Al₂O₃, eV": {"over_valence": 1.33, "under_conduction": 4.1}, "eV in a cell of twice the area": 0.86}}, {"charges": "+1/−1", "eV": {"HSE06": 0.77, "HISS": 1.29, "TASK": -0.51}, "against amorphous In₃GaZn₂O₈": {"in the gap": ["HSE06", "HISS"], "under the valence edge": ["TASK"]}, "in_HSE06": {"both_charges_can_be_the_lowest": true, "mass_weighted_distortion_angstrom_root_u": 12.4, "note": "The two charges differ in their bonds, so the distortion and any relaxation energy include that rebonding, which may have a barrier.", "from the edges of amorphous In₃GaZn₂O₈, eV": {"over_valence": 0.77, "under_conduction": 1.49}, "from the edges of amorphous Al₂O₃, eV": {"over_valence": 1.23, "under_conduction": 4.21}, "eV in a cell of twice the area": 0.77}}, {"charges": "0/−1", "eV": {"HSE06": 0.67, "HISS": 1.11, "TASK": -0.4}, "against amorphous In₃GaZn₂O₈": {"in the gap": ["HSE06", "HISS"], "under the valence edge": ["TASK"]}, "in_HSE06": {"both_charges_can_be_the_lowest": false, "note": "The two charges differ in their bonds, so the distortion and any relaxation energy include that rebonding, which may have a barrier.", "from the edges of amorphous In₃GaZn₂O₈, eV": {"over_valence": 0.67, "under_conduction": 1.59}, "from the edges of amorphous Al₂O₃, eV": {"over_valence": 1.12, "under_conduction": 4.31}, "at the fixed atoms of charge 0": {"vertical_level_eV": 2.22, "relaxation_energy_eV": 1.55}, "eV in a cell of twice the area": 0.68}}], "U = E(q+1) + E(q−1) − 2E(q), in eV, by q": {"0": {"HSE06": -0.21, "HISS": -0.36, "TASK": 0.22}}, "charge_states": [{"charge": "+1", "formation_energy_eV": {"HSE06": 4.98, "HISS": 4.69}, "in_HSE06": {"net_spin_moment_mu_B": 0, "atoms": [{"atom": "Zn271", "bonds_angstrom": {"O269": 1.881, "O69": 1.944, "O252": 1.975, "O97": 2.079}, "bond_angles_degrees": [85.8, 92.6, 101.0, 110.2, 128.1, 142.9], "iao_charge": 1.53}, {"atom": "Ga5", "bonds_angstrom": {"O135": 1.858, "O89": 1.862, "O121": 1.865, "O257": 1.882}, "bond_angles_degrees": [94.6, 102.4, 103.4, 105.6, 121.2, 123.6], "iao_charge": 1.1, "iao_charge_in_the_clean_stack": 1.07}, {"atom": "O96", "bonds_angstrom": {"Al143": 1.818, "In19": 2.05, "In9": 2.2}, "bond_angles_degrees": [91.1, 120.5, 131.7], "iao_charge": -0.87, "iao_charge_in_the_clean_stack": -0.83}, {"atom": "In33", "bonds_angstrom": {"O237": 2.102, "O247": 2.103, "O243": 2.191, "O75": 2.193, "O127": 2.241}, "iao_charge": 1.14, "iao_charge_in_the_clean_stack": 1.14}, {"atom": "O67", "bonds_angstrom": {"Ga20": 1.929, "In34": 2.155, "In21": 2.289}, "bond_angles_degrees": [94.2, 107.5, 149.7], "iao_charge": -0.88, "iao_charge_in_the_clean_stack": -0.84}, {"atom": "O89", "bonds_angstrom": {"Al160": 1.787, "Ga5": 1.862, "In9": 2.06}, "bond_angles_degrees": [111.4, 118.4, 130.2], "iao_charge": -0.83, "iao_charge_in_the_clean_stack": -0.82}, {"atom": "Al143", "bonds_angstrom": {"O136": 1.796, "O96": 1.818, "O118": 1.85, "O86": 1.864, "O92": 2.022}, "iao_charge": 1.23, "iao_charge_in_the_clean_stack": 1.23}], "new_bonds_angstrom": {"O69–Zn271": 1.94, "O93–O128": 1.49, "O97–Zn271": 2.08, "O252–Zn271": 1.98, "O269–Zn271": 1.88}, "broken_bonds_angstrom": {"Ga5–O96": 2.69, "In33–O67": 2.82, "O89–Al143": 3.02}, "largest_move_of_a_host_atom_angstrom": {"within 5 Å": 0.98, "beyond": 0.4}, "included_correction_for_periodic_images_eV": -0.07, "near_atoms_angstrom": {"Zn271": [-0.03, -0.1, 0.0], "O269": [0.4, 0.17, -1.81], "O69": [1.07, 1.05, 1.13], "O252": [0.01, -1.79, 1.02], "O97": [-2.0, -0.59, -0.44], "O222": [-1.45, 1.98, -1.34], "Al165": [-2.34, 0.23, -2.06], "Al162": [-0.1, 1.83, -2.55], "In27": [2.64, -0.1, 1.87], "Zn51": [0.17, -1.52, 2.86], "O93": [-1.73, 0.74, 2.65], "Al144": [1.19, -0.8, -2.98], "Al155": [0.29, -3.36, 0.33], "In9": [-3.09, -0.44, 1.35], "In26": [0.19, 2.04, 2.75], "O235": [2.57, -1.47, -2.02], "Al187": [-2.6, -2.42, -0.84], "O118": [3.89, -0.6, 0.26], "O92": [-3.68, -2.31, 0.59], "O89": [-4.34, 1.12, 0.83], "O257": [3.9, 1.37, 2.63], "Al160": [-4.61, 1.9, -0.75], "O96": [-5.09, -0.93, 2.12], "O247": [-1.55, 0.61, 5.42], "Al143": [5.42, -1.62, 0.52], "O86": [5.41, -1.59, -1.35], "Ga5": [-5.28, 1.75, 2.31], "O136": [4.97, -3.34, 0.74], "O121": [-4.49, 1.85, 3.99], "Ga20": [-0.82, 3.8, 5.28], "O135": [5.43, 3.54, 1.9], "In19": [5.3, -1.82, 3.87], "O67": [-2.52, 3.32, 6.06], "O127": [0.2, 0.93, 7.61], "In33": [-2.04, 0.91, 7.44], "In34": [-4.65, 3.05, 5.85], "O243": [-4.15, 1.11, 6.89], "O75": [-2.99, -1.0, 7.93], "O237": [-1.73, 2.47, 8.82], "In21": [-2.16, 4.49, 7.99]}}, "change of HSE06's formation energy in a cell of twice the area, eV": -0.01}, {"charge": "0", "formation_energy_eV": {"HSE06": 5.86, "HISS": 6.16}, "in_HSE06": {"net_spin_moment_mu_B": 1, "atoms": [{"atom": "Zn271", "bonds_angstrom": {"O269": 1.888, "O69": 1.934, "O252": 1.982, "O97": 2.056}, "bond_angles_degrees": [91.4, 92.8, 97.3, 109.7, 122.7, 145.6], "iao_charge": 1.54}, {"atom": "O128", "bonds_angstrom": {"Zn45": 1.93, "Zn51": 1.934, "In9": 2.094}, "bond_angles_degrees": [103.2, 122.5, 125.9], "iao_charge": -0.89, "iao_charge_in_the_clean_stack": -1.17}, {"atom": "O93", "bonds_angstrom": {"Zn48": 1.979, "In9": 2.081, "In26": 2.154}, "bond_angles_degrees": [93.9, 112.5, 153.6], "iao_charge": -0.81, "iao_charge_in_the_clean_stack": -0.98}, {"atom": "O89", "bonds_angstrom": {"Al160": 1.767, "Ga5": 1.887, "In9": 2.105}, "bond_angles_degrees": [104.2, 118.7, 134.3], "iao_charge": -0.83, "iao_charge_in_the_clean_stack": -0.82}, {"atom": "Al143", "bonds_angstrom": {"O136": 1.826, "O96": 1.846, "O118": 1.859, "O86": 1.887, "O92": 1.968}, "iao_charge": 1.23, "iao_charge_in_the_clean_stack": 1.23}], "new_bonds_angstrom": {"O69–Zn271": 1.93, "O97–Zn271": 2.06, "O252–Zn271": 1.98, "O269–Zn271": 1.89}, "broken_bonds_angstrom": {"O89–Al143": 2.72}, "largest_move_of_a_host_atom_angstrom": {"within 5 Å": 0.37, "beyond": 0.18}, "hirshfeld_spins": {"O128": 0.53, "O93": 0.42}, "hyperfine_couplings_MHz": [{"atom": "O128", "isotope": "O-17", "isotropic": -47.6, "principal_values": [-229.1, 42.7, 43.6]}, {"atom": "O93", "isotope": "O-17", "isotropic": -54.6, "principal_values": [-198.6, 17.1, 17.8]}, {"atom": "Zn51", "isotope": "Zn-67", "isotropic": -13.3, "principal_values": [-15.1, -12.6, -12.2]}, {"atom": "Zn45", "isotope": "Zn-67", "isotropic": -11.9, "principal_values": [-13.8, -11.9, -10.0]}], "included_correction_for_periodic_images_eV": -0.02, "near_atoms_angstrom": {"Zn271": [0.0, 0.0, 0.0], "O269": [0.46, 0.22, -1.82], "O69": [1.11, 1.14, 1.1], "O252": [0.33, -1.69, 0.98], "O97": [-1.92, -0.57, -0.45], "O222": [-1.42, 2.02, -1.33], "Al165": [-2.32, 0.23, -2.05], "O93": [-1.73, 0.99, 2.4], "In27": [2.53, -0.17, 1.85], "Al162": [-0.08, 1.86, -2.54], "Zn51": [0.05, -1.53, 2.86], "Al144": [1.22, -0.78, -2.97], "In9": [-2.96, -0.37, 1.42], "Al155": [0.37, -3.33, 0.36], "In26": [0.12, 2.05, 2.7], "Al187": [-2.55, -2.34, -0.79], "O235": [2.59, -1.47, -2.01], "O128": [-1.87, -1.31, 2.94], "O118": [3.9, -0.58, 0.28], "O92": [-3.68, -2.21, 0.61], "O89": [-4.41, 0.97, 0.7], "Al160": [-4.6, 1.91, -0.79], "Zn48": [-2.59, 1.78, 4.0], "Zn45": [-2.21, -1.17, 4.84], "O96": [-5.1, -0.8, 2.2], "Al143": [5.48, -1.51, 0.55], "O86": [5.43, -1.55, -1.34], "Ga5": [-5.34, 1.54, 2.24], "O136": [5.01, -3.26, 0.77]}}, "change of HSE06's formation energy in a cell of twice the area, eV": -0.03, "higher_forms_without_the_electronic_search": {"HSE06": [{"eV_higher": 0.17, "net_spin_moment_mu_B": 1, "new_bonds_angstrom": {"O69–Zn271": 1.89, "O97–Zn271": 2.07, "O222–Zn271": 2.16, "O269–Zn271": 1.9}, "broken_bonds_angstrom": {"Al165–O222": 2.6}}]}}, {"charge": "−1", "formation_energy_eV": {"HSE06": 6.53, "HISS": 7.27, "r²SCAN": 5.75}, "in_HSE06": {"net_spin_moment_mu_B": 0, "atoms": [{"atom": "Zn271", "bonds_angstrom": {"O269": 1.893, "O69": 1.922, "O252": 2.013, "O97": 2.028}, "bond_angles_degrees": [93.4, 93.6, 94.9, 109.1, 119.4, 147.5], "iao_charge": 1.54}], "new_bonds_angstrom": {"O69–Zn271": 1.92, "O97–Zn271": 2.03, "O252–Zn271": 2.01, "O269–Zn271": 1.89}, "largest_move_of_a_host_atom_angstrom": {"within 5 Å": 0.33, "beyond": 0.08}, "included_correction_for_periodic_images_eV": 0.1, "near_atoms_angstrom": {"Zn271": [0.0, 0.07, 0.0], "O269": [0.51, 0.26, -1.82], "O252": [0.47, -1.62, 0.98], "O69": [1.12, 1.2, 1.08], "O97": [-1.87, -0.56, -0.45], "O222": [-1.4, 2.04, -1.32], "In27": [2.45, -0.22, 1.84], "Al165": [-2.31, 0.24, -2.04], "O93": [-1.82, 1.25, 2.21], "Al162": [-0.05, 1.88, -2.52], "Zn51": [-0.09, -1.52, 2.83], "In9": [-2.83, -0.37, 1.52], "Al144": [1.24, -0.76, -2.96], "Al155": [0.41, -3.29, 0.39], "In26": [0.03, 2.1, 2.62], "Al187": [-2.53, -2.29, -0.77], "O235": [2.61, -1.47, -2.01]}}, "change of HSE06's formation energy in a cell of twice the area, eV": -0.02}], "to_add_to_HSE06's_formation_energies_eV": {"with Al from amorphous Al₂O₃ that is in equilibrium with the element O": -7.49}, "charges_tried_and_not_held": {"r²SCAN": {"+1": "a hole lay in the stack's own filled states, wholly or in part", "0": "a hole lay in the stack's own filled states, wholly or in part"}}, "agreement_of_the_functionals": {"formation_energies_of_one_sign": "3 of 3"}, "run_times": ["r²SCAN relaxation in our DFT code (270 atoms): 64 s on 16 vCPUs (AMD EPYC).", "search of the defect's forms with the learned potential PET-MAD, 2 runs (270 atoms): 157 to 215 s each on 16 vCPUs (Intel Xeon).", "r²SCAN single point with a search for lower states in our DFT code (270 atoms): 129 s on 16 vCPUs (AMD EPYC).", "r²SCAN rough single points on the proposed forms in our DFT code, 6 runs (270 atoms): 32 to 233 s each on 16 vCPUs (AMD EPYC, AMD EPYC 9755).", "r²SCAN relaxation in our DFT code, 11 runs (270 atoms): 12 to 36 s each on one H100.", "relaxations with a learned potential, and not DFT, 2 runs (270 atoms): 11 to 19 s each on one shared H100.", "r²SCAN single point with a search for lower states in our DFT code (270 atoms): 13 s on one H100.", "HSE06 relaxation in our DFT code, 2 runs (270 to 540 atoms): 25 to 32 s each on one H200.", "HSE06 single point with a search for lower states in our DFT code (270 atoms): 598 s on 32 vCPUs (AMD EPYC).", "HSE06 relaxation in our DFT code, 8 runs (270 to 540 atoms): 16 to 115 s each on one H100.", "HSE06 single point with a search for lower states in our DFT code, 4 runs (270 atoms): 38 to 45 s each on one H100.", "HISS single point with a search for lower states in our DFT code, 3 runs (270 atoms): 58 to 83 s each on one H100.", "HISS single point with a search for lower states in our DFT code (270 atoms): 909 s on 32 vCPUs (Intel Xeon).", "TASK single point with a search for lower states in our DFT code, 3 runs (270 atoms): 13 to 15 s each on one H100.", "TASK single point with a search for lower states in our DFT code (270 atoms): 136 s on 16 vCPUs (AMD EPYC)."]}